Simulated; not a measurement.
{"formula": "BaAuF6", "space_group": "C2/m", "property": "altermagnetism and spin splitting", "method": {"name": "r²SCAN", "program": "dft", "known_error": "Its classing of a given order agreed with a second analysis for all 137 antiferromagnets in our tests, so it is as sure as the calculated order and structure."}, "notes": ["These values belong to the calculated collinear order, which may well not be the real one, and another order would have others.", "The values leave out spin–orbit coupling.", "The remaining notes are on the crystal's structure and ground state.", "r²SCAN can choose the wrong magnetic order, or give one to a crystal that really has none."], "caution": "The crystal's structure or ground state is in some doubt; see the notes after the results.", "structure": {"cell": {"a": 8.297, "b": 5.627, "c": 6.051, "beta": 103.25}, "sites": [["Ba", "2a", 0, 0, 0], ["Au", "2d", 0, 0.5, 0.5], ["F", "4i", 0.3349, 0, 0.1541], ["F", "8j", 0.1068, 0.2563, 0.3619]], "relaxed_in": "r²SCAN", "starting_structure": "a calculated one from the Alexandria database"}, "values": {"is_altermagnet": false, "largest_spin_moment_within_a_sphere_μB": 0.38}, "ground_state": {"method": "r²SCAN", "program": "dft", "energy_above_hull_meV_per_atom": 113, "magnetic_order": "antiferromagnetic", "kind_of_order_is_decided_in_this_method": false}, "notes_on_the_results": {"notes": ["In the calculated order, spins are parallel out to 5.63 Å, and opposed in all of the Au–Au pairs at 6.05 Å and in all at 7.09 Å. The real crystal's pattern can be another.", "It isn't an altermagnet, since a translation takes one spin's atoms to the other's, which makes the two spins' bands the same at every k-point. None of the orders that were searched is one.", "The remaining notes are on the crystal's structure and ground state.", "The crystal's relaxation moved far from the starting structure.", "Another structure of this formula, one from OQMD in space group P-1, lies 90 meV per atom below the crystal.", "The magnetic order is undecided, since the lowest states are too close to rank with confidence.", "The gap depends on the order: in r²SCAN and on the same k-points, another state, with a net moment of 1.0 μB per formula unit, has a gap that is 0.16 eV narrower.", "Without a U, the gap in r²SCAN of a compound with moments on an open d shell can be several times too narrow."]}}